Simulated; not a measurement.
{"subject": "Diffusion of one F adatom on bare TiN(100)", "series": ["Adatoms on bare TiN(100), in which the adatom changes", "F adatoms on bare faces of compounds and semiconductors, in which the substrate changes"], "substrate": "The cell has Ti₃₆N₃₆ and one adatom, in 8.96 × 8.96 Å at 90°, and is 21.9 Å high. The slab was cut from the bulk crystal, with 4 atomic layers. The lowest 2 are held at the bulk's places. Its lattice constants are r²SCAN+rVV10's. The clean slab was relaxed in each semilocal method, also from one random shake, which found nothing lower by over 0.02 eV.", "method": {"r²SCAN+rVV10": "Plane-wave PAW in the DFT code, with a cutoff of 570 eV (the middle of a smooth one), 4 × 4 k-points shifted off Γ, Gaussian smearing of 0.15 eV extrapolated to zero, and a dipole correction. Sites and saddles were run without spin, unless a test of each found a lower magnetic state. Each site and saddle is converged to 0.03 eV/Å on DFT's own forces, and each saddle's DFT curvature along its path is negative or nearly zero, unless a doubt says otherwise. Forces had an SCF tolerance of 1e-6 eV an atom, which is looser than the default. Each energy had the default, and the program's search for lower electronic states.", "rev-vdW-DF2": "Converged in the same way in the same cell, with a cutoff of 510 eV. Its points began at r²SCAN+rVV10's, and it had no search of its own for other sites or paths.", "RPBE": "Converged in the same way in the same cell, with a cutoff of 510 eV. Its points began at r²SCAN+rVV10's, and it had no search of its own for other sites or paths.", "search": "The learned potential PET-MAD-S v1.6.0, corrected to this case's 8 r²SCAN+rVV10 points, proposed the structures. From 6 unlike places it found 1 site and traced 1 path between sites. Exchange with the surface's atoms isn't covered. Every energy here is DFT's, but which sites a saddle joins, and the stability of each point in other directions, rest on that corrected potential.", "left_out": "The energies have no zero-point or thermal part, and no spin–orbit coupling. The cell is neutral, and the surface has no defects but those named."}, "known_errors": ["Against 87 measured barriers on flat faces, mostly of metals, r²SCAN+rVV10's median error is 26% (0.08 eV), more often too high than too low, which misses our mark of 20%. Between cases that share an adatom or a substrate and differ by over 0.1 eV, it has the right order in 169 of 186 pairs, with a mean error of 47% of the mean difference. The measurements have errors too, and those of different laboratories sometimes differ severalfold. Only 9 of them aren't on metals (Ge(001), Si(001), TiO2(110), graphene), and there the median error is 31% (0.09 eV), or 26% in PBEsol.", "Against 26 measured adsorption energies of metal atoms, nearly all on metals, r²SCAN+rVV10's median error is 26% (0.53 eV; always guessing the measured median gives 15%), and it binds too strongly in 21. That misses our mark of 10%.", "A harder search from other starts, begun on another potential, was made for 19 random cases of this sort (4 slower ones, on the less symmetric faces above all, had not ended, and may do worse). It changed 1 of 18 barriers by over 0.03 eV (+0.12 eV), and 3 more had a value in only one of the searches. Rearranged structures are only met by chance, and it met one over 0.1 eV below the usual search's lowest in 4 of those cases. In one its lowest site was 0.1 eV (3%) lower.", "Thicker or wider slabs of this sort weren't tried with an adatom."], "meanings": "An adsorption energy is from the clean slab and the free atom, and is negative where the atom binds. A barrier for hopping is the highest saddle on the lowest route that was found from the adatom's lowest site to a copy of it, less that site's energy. A structure counts as rearranged, and not as a site, if an atom of the slab has left its place, or if the adatom lies over 2 Å below where it would touch the slab from above (by covalent radii).", "doubts": ["Some of these results are doubtful; see the notes after them."], "energies_eV": {"barrier for hopping, in the easiest direction": {"r²SCAN+rVV10": 0.895, "rev-vdW-DF2": 0.846, "RPBE": 0.926}, "adsorption energy": {"r²SCAN+rVV10": -5.539, "rev-vdW-DF2": -5.517, "RPBE": -5.14}}, "agreement_between_methods": ["The barrier for hopping spans 0.080 eV among these 3 methods, or 9% of their mean size.", "The adsorption energy spans 0.399 eV among these 3 methods, or 7% of their mean size.", "They agree on the sign of each energy that more than one of them gives."], "rates_per_second": {"about": "At 25, 100, 250 and 400 °C, for crossing one copy of that saddle from the site that its barrier counts from, by transition-state theory with no tunnelling or recrossing. Every method takes r²SCAN+rVV10's prefactors, which treat the adatom alone, on a held slab, as a quantum harmonic oscillator. The prefactors haven't been checked against measurements, and an error of 0.1 eV in a barrier changes a rate 49-fold at 25 °C and 5.6-fold at 400 °C.", "hopping, in the easiest direction": {"prefactor": "4.6e12, 4.4e12, 4.2e12, 4.2e12 (from vibrations of 4.4, 4.4 and 16.2 THz at the site, and 7.7 and 10.3 THz across the saddle)", "r²SCAN+rVV10": "3.4e-3, 3.6e0, 1.0e4, 8.3e5", "rev-vdW-DF2": "2.3e-2, 1.7e1, 3.0e4, 1.9e6", "RPBE": "1.0e-3, 1.4e0, 5.1e3, 4.9e5", "fastest_over_slowest": "23, 12, 5.9, 4"}}, "routes_in_r²SCAN+rVV10": {"barrier for hopping, in the easiest direction": "Routes of this height span the whole plane. On the corrected potential one of them has 1 move, of 3.0 Å, and advances by (3.0, 0.0) Å."}, "sites_and_saddles_in_r²SCAN+rVV10": {"lowest site": {"nearest_neighbours_A": "1 Ti at 1.81", "height_over_the_clean_slab's_outermost_atom_A": 1.97, "most_displaced_atom_of_the_slab": "Ti, by 0.32 Å", "adatom's_Bader_charge_e": -0.69, "adatom's_Hirshfeld_moment_muB": 0.0, "change_in_the_work_function_eV": 0.78, "atoms_around_the_adatom_A": "F 0.00 0.00 0.00; Ti 0.00 0.00 -1.81; N -1.50 1.50 -2.01; N 1.50 -1.50 -2.01; N 1.50 1.50 -2.01; N -1.50 -1.50 -2.01; Ti 2.98 0.00 -2.13; Ti 0.00 2.99 -2.13; Ti 0.00 -2.99 -2.13; Ti -2.99 0.00 -2.13; N 0.00 0.00 -4.09"}, "saddle of the hop": {"energy_over_the_lowest_site_eV": 0.895, "nearest_neighbours_A": "2 Ti at 2.19", "height_over_the_clean_slab's_outermost_atom_A": 1.67, "most_displaced_atom_of_the_slab": "N, by 0.19 Å", "adatom's_Bader_charge_e": -0.78, "adatom's_Hirshfeld_moment_muB": 0.0, "change_in_the_work_function_eV": 0.71, "adatom's_rough_share_of_the_motion_along_the_path": 0.87, "atoms_around_the_adatom_A": "F 0.00 0.00 0.00; Ti 0.00 1.41 -1.67; Ti 0.00 -1.42 -1.67; N -1.59 0.00 -1.83; N 1.59 0.00 -1.83; N -1.49 2.97 -1.65; N 1.49 2.97 -1.65; N -1.49 -2.97 -1.65; N 1.49 -2.97 -1.65; Ti -2.99 1.50 -1.84; Ti 2.99 1.50 -1.84; Ti -2.99 -1.50 -1.84; Ti 2.99 -1.50 -1.84; N 0.00 1.49 -3.77; N 0.00 -1.49 -3.77; Ti -1.48 0.00 -3.86; Ti 1.49 0.00 -3.86"}}, "clean_surface": {"work_function_eV": {"r²SCAN+rVV10": 2.79, "rev-vdW-DF2": 3.18, "RPBE": 2.71}, "top_layer's_d_band_centre_from_the_Fermi_level_eV": {"r²SCAN+rVV10": {"Ti": 0.83}}}, "free_atom": {"moment_muB": {"r²SCAN+rVV10": 1.0, "rev-vdW-DF2": 1.0, "RPBE": 1.0}}, "notes_on_the_results": {"doubts": ["For the saddle of the hop and clean slab, the program warned in r²SCAN+rVV10 that it couldn't rule out a lower magnetic state.", "For the lowest site, the program warned in RPBE that some electron density remains in the middle of the vacuum."]}, "run_times": ["r²SCAN+rVV10 relaxation of a clean slab (72 atoms): 568 s on 16 vCPUs (AMD EPYC).", "search for sites and paths on the learned potential PET-MAD-S v1.6.0 (73 atoms): 80 s on 8 vCPUs (AMD EPYC).", "r²SCAN+rVV10 single points that steer the search in the DFT code (73 atoms): 540 s on 16 vCPUs (Intel Xeon).", "search for sites and paths on the learned potential PET-MAD-S v1.6.0, corrected to the DFT points so far, 2 runs (73 atoms): 154 to 240 s each on 8 vCPUs (AMD EPYC).", "r²SCAN+rVV10 points that settle a minimum, and its search for lower states, in the DFT code (73 atoms): 1,297 s on 16 vCPUs (Intel Xeon).", "r²SCAN+rVV10 points that settle a saddle, and its search for lower states, in the DFT code (73 atoms): 1,702 s on 16 vCPUs (Intel Xeon).", "r²SCAN+rVV10 single point of a clean slab, with the search for lower states, in the DFT code (72 atoms): 1,481 s on 16 vCPUs (AMD EPYC).", "r²SCAN+rVV10 states of a free atom in the DFT code (1 atoms): 36 s on 8 vCPUs (AMD EPYC).", "r²SCAN+rVV10 single points for the adatom's vibrations in the DFT code, 2 runs (73 atoms): 747 to 825 s each on 16 vCPUs (Intel Xeon).", "rev-vdW-DF2 relaxation of a clean slab, 2 runs (72 atoms): 22 to 269 s each on 16 vCPUs (AMD EPYC).", "rev-vdW-DF2 single point of a clean slab, with the search for lower states, in the DFT code (72 atoms): 230 s on 16 vCPUs (AMD EPYC).", "rev-vdW-DF2 states of a free atom in the DFT code (1 atoms): 24 s on 8 vCPUs (AMD EPYC).", "rev-vdW-DF2 points that settle a minimum, and its search for lower states, in the DFT code (73 atoms): 534 s on 16 vCPUs (Intel Xeon).", "rev-vdW-DF2 points that settle a saddle, and its search for lower states, in the DFT code (73 atoms): 352 s on 16 vCPUs (AMD EPYC).", "RPBE relaxation of a clean slab, 2 runs (72 atoms): 26 to 219 s each on 16 vCPUs (AMD EPYC).", "RPBE single point of a clean slab, with the search for lower states, in the DFT code (72 atoms): 207 s on 16 vCPUs (AMD EPYC).", "RPBE states of a free atom in the DFT code (1 atoms): 22 s on 8 vCPUs (AMD EPYC 9755).", "RPBE points that settle a minimum, and its search for lower states, in the DFT code (73 atoms): 531 s on 16 vCPUs (Intel Xeon).", "RPBE points that settle a saddle, and its search for lower states, in the DFT code (73 atoms): 288 s on 16 vCPUs (Intel Xeon)."]}